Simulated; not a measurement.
{"formula": "SrYAuTe3", "space_group": "Cmcm", "property": "band gap", "method": {"name": "HSE06, without phonons or spin–orbit coupling, but for the values that name the coupling", "program": "dft", "known_error": "In our tests on 150 semiconductors to which it gave 1 to 4 eV, HSE06 missed the measured gap by 0.3 eV on average, and was up to about 1 eV too narrow in ionic ones."}, "notes": ["The change that spin–orbit coupling makes to the gap is from HSE06 made self-consistent with it.", "In our tests on 16 gaps under 4 eV, HSE06 with the coupling was 0.2 eV narrower than measured on average, and it can be 1 eV narrower in an ionic crystal.", "Coordinates of k are in the reciprocal axes of the conventional cell."], "values": {"band_gap_eV": 1.24, "gap_type": "indirect", "valence_top_at": "Γ", "conduction_bottom_at": "zone-boundary point k = (0, 1, 0)", "least_direct_gap_eV": 1.46, "least_direct_gap_at": "Γ", "band_gap_with_spin_orbit_eV": 1.03, "least_direct_gap_with_spin_orbit_eV": 1.24}, "structure": {"cell": {"a": 4.357, "b": 14.628, "c": 11.35}, "sites": [["Sr", "4c", 0, 0.2359, 0.25], ["Y", "4a", 0, 0, 0], ["Au", "4c", 0, 0.5333, 0.25], ["Te", "4c", 0, 0.912, 0.25], ["Te", "8f", 0, 0.3557, 0.5546]], "relaxed_in": "r²SCAN+rVV10", "starting_structure": "a calculated one from the Alexandria database"}, "ground_state": {"method": "r²SCAN+rVV10", "program": "dft", "energy_above_hull_meV_per_atom": 13, "band_gap_eV": 0.91, "band_gap_with_spin_orbit_eV": 0.74, "magnetic_order": "none"}, "run_times": {"this_property": ["HSE06 single point with band energies, 2 runs (12 atoms): 13 s (12 k-points, bands at 1 k-point) and 34 s (48 k-points, bands at 3 k-points) on 16 vCPUs (AMD EPYC).", "HSE06+SOC single point with band energies (12 atoms, 12 k-points, bands at 1 k-point): 51 s on 32 vCPUs (AMD EPYC).", "Together these used 40 vCPU-minutes."]}}